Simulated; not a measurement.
{"property": "how strain changes a hop's barrier", "host": "polar orthorhombic HfO2", "formula": "HfO2", "defect": "an interstitial Mg", "symbol": "Mg_i", "method": "Plane-wave PAW DFT, in a supercell of 144 sites with one k-point away from Γ, Gaussian smearing of 0.01 eV and no symmetry, at 0 K and without vibrations, dispersion or spin–orbit coupling. The starts are the lowest form and the highest saddle of the lowest path for long-range travel that a search with elastic bands had found in r²SCAN, without strain and with an older build. r²SCAN relaxed the atoms to 0.005 eV/Å without strain, and to 0.01 at each strain of the series. The saddle, to twice those forces, came from a minimum-mode search that tested its curvature and order once but not its ends, and was mostly followed by relaxations across that mode and our own Newton steps along it. HSE06 and PBEsol each moved the atoms again, without strain. Each method has its own lattice and elastic constants, and its cutoff's middle is 570 eV in r²SCAN, 510 eV in HSE06 and 510 eV in PBEsol. Each relaxed cell was searched for lower electronic states. A strained one starts from the unstrained structure and magnetic order, so another form may come lower under strain. Dipoles come from the stress less the perfect supercell's, averaged over the defect's own symmetry. Charged formation energies have Kumagai and Oba's correction, with r²SCAN's static permittivity and its slope in the strain. Their dipoles take the band edge's own slope, in place of the program's estimated offset. A barrier is a plain difference of energies.", "known_error": "This kind missed its check against measurements. The main methods missed five measured migration volumes, all small, by 93% of their mean size on average. Only one was in a host with a gap, germanium, where r²SCAN has the right sign but over twice the size. No saddle's anisotropy was checked. A migration volume can depend on the supercell's size, mostly in oxides and Ge. In r²SCAN a larger supercell changed 13 of 77 migration volumes by over 10% and 0.5 Å³, with a median of 19% among those. Ten of them were among the 32 in oxides, and two among the five in Ge.", "definitions": "Strain and stress are positive in tension. The conventional cell's a lies along x and its b in the plane of x and y, and tensors are listed as xx, yy, zz, yz, xz and xy. The elastic dipole is minus the formation energy's slope in the strain, with the atoms' chemical potentials fixed. The relaxation volume is that energy's slope in the pressure, where 1 Å³ is 6.24 meV/GPa. It's the crystal's change of volume at a fixed number of sites. An atom's listed neighbours are only its nearest, and may leave out bonds that are over about a tenth longer. A charged defect's values depend on where its electrons go, and have the Fermi level tied to the valence band's top unless they name the conduction band. Where a strain splits either edge, dipoles and slopes take its mean. The barrier is the saddle's energy over the lowest form's, which needn't lie beside it, and leaves out the defect's formation. The migration dipole is the saddle's less the mean over the lowest form's orientations, and a positive migration volume means that pressure raises the barrier. Under biaxial strain the crystal is a film on the named plane with a free face, and under uniaxial stress a bar along the named direction with free sides, both by linear elasticity.", "notes": ["This charge needn't be the stable one at a given Fermi level.", "Without strain, one such path runs only along one line, or any equivalent one, and the search found none as low that spreads further.", "At a biaxial strain of -2% in r²SCAN, the saddle may have changed its form, as an atom moved 0.33 Å."], "host_crystal": {"space_group": "Pca2_1", "a_b_c_Å": {"r²SCAN": [5.246, 5.03, 5.059], "HSE06": [5.245, 5.034, 5.061], "PBEsol": [5.228, 5.018, 5.042]}, "volume_per_atom_Å3": {"r²SCAN": 11.12, "HSE06": 11.14, "PBEsol": 11.02}, "bulk_modulus_GPa": {"r²SCAN": 223, "HSE06": 222, "PBEsol": 222}, "elastic_constants_in_r²SCAN_GPa": {"C11": 391, "C12": 149, "C13": 112, "C22": 419, "C23": 134, "C33": 411, "C44": 98, "C55": 94, "C66": 138}, "band_gap_eV": {"r²SCAN": 4.94, "HSE06": 6.09, "PBEsol": 4.34}, "gap_under_pressure_meV_per_GPa": {"r²SCAN": 11.1, "HSE06": 8.8, "PBEsol": 11.4}}, "lowest_form": {"charge": 2, "net_spin_μB": 0, "structure_in_r²SCAN": {"point_group_within_0.1_Å": "1", "in_words": "One Mg lies between the sites, with 6 O at 1.87 to 2.10 Å and 3 Hf at 2.61 to 2.71 Å. The host's other largest moves are O by 0.50 Å, Hf by 0.32 Å and Hf by 0.31 Å.", "nearest_atoms_Å": ["Mg 0.00 0.00 0.00", "O 1.29 0.91 -1.01", "O -1.13 -1.23 1.00", "O -0.59 -1.21 -1.45", "O -0.13 1.38 1.48", "O 1.40 -1.26 0.93", "O -1.36 1.35 -0.84", "Hf -2.59 -0.23 -0.19", "Hf 0.40 2.66 -0.24", "Hf 0.72 -0.11 2.61"]}, "Bader_charges_and_volumes_in_r²SCAN": "Mg +1.71 e and 3.9 Å³; the perfect host's Hf +2.74 e and 9.8 Å³; the perfect host's O -1.37 e and 11.8 Å³", "elastic_dipole_eV": {"r²SCAN": [32.3, 14.4, 17.3, 1.9, 4.1, 1.5], "HSE06": [33.3, 14.2, 17.9, 1.9, 4.2, 1.3], "PBEsol": [28.4, 13.6, 15.8, 1.6, 3.7, 1.7]}, "relaxation_volume_Å3": {"r²SCAN": 15.7, "HSE06": 16.3, "PBEsol": 14.0}, "relaxation_volume_with_the_Fermi_level_at_the_conduction_band_Å3": {"r²SCAN": 19.3, "HSE06": 19.1, "PBEsol": 17.6}}, "saddle": {"charge": 2, "net_spin_μB": 0, "structure_in_r²SCAN": {"point_group_within_0.1_Å": "1", "in_words": "One Mg lies between the sites, with 3 O at 1.80 to 1.82 Å, 1 O at 2.07 Å and 1 Hf at 2.46 Å. The host's other largest moves are Hf by 0.50 Å, Hf by 0.42 Å, O by 0.41 Å and O by 0.37 Å.", "nearest_atoms_Å": ["Mg 0.00 0.00 0.00", "O -1.26 1.15 0.57", "O 1.65 0.48 0.56", "O -0.15 -1.75 -0.47", "O 0.18 0.88 -1.86", "Hf 1.27 -0.90 -1.91", "Hf -2.27 -0.61 1.21"]}, "Bader_charges_and_volumes_in_r²SCAN": "Mg +1.69 e and 4.2 Å³", "elastic_dipole_eV": {"r²SCAN": [29.5, 11.2, 16.1, 11.4, -6.7, -0.2], "HSE06": [30.3, 11.5, 16.7, 11.3, -7.2, -0.2], "PBEsol": [28.2, 11.0, 14.4, 11.0, -5.8, -0.2]}, "relaxation_volume_Å3": {"r²SCAN": 14.0, "HSE06": 14.6, "PBEsol": 12.9}, "relaxation_volume_with_the_Fermi_level_at_the_conduction_band_Å3": {"r²SCAN": 17.5, "HSE06": 17.4, "PBEsol": 16.6}}, "hop": {"largest_moves_between_its_ends": "Mg by (-1.6, 0.0, -2.5) Å", "barrier_eV": {"r²SCAN": 2.35, "HSE06": 2.44, "PBEsol": 2.23}, "migration_dipole_eV": {"r²SCAN": [-2.8, -3.2, -1.3, 11.4, -6.7, -0.2], "HSE06": [-3.0, -2.7, -1.2, 11.3, -7.2, -0.2], "PBEsol": [-0.3, -2.6, -1.4, 11.0, -5.8, -0.2]}, "migration_volume_Å3": {"r²SCAN": -1.7, "HSE06": -1.7, "PBEsol": -1.0}, "slopes_of_the_barrier": {"meV_per_%_of_biaxial_strain": {"(0 0 1)": {"r²SCAN": 53, "HSE06": 50, "PBEsol": 20}}, "meV_per_%_of_strain_under_uniaxial_stress": {"[1 0 0]": {"r²SCAN": 17, "HSE06": 20, "PBEsol": -9}}}, "classical_rates_with_an_assumed_prefactor_of_1e13_per_s": {"at_400_°C": {"log10_of_hops_per_s": {"r²SCAN": -4.6, "HSE06": -5.3, "PBEsol": -3.7}, "factor_at_1_GPa_of_pressure": {"r²SCAN": 1.2, "HSE06": 1.2, "PBEsol": 1.1}, "range_of_the_methods_in_decades": 1.6}}}, "agreement_of_the_methods": "Each of the defect's volumes and slopes has 3 methods. Of the 7 that aren't close to zero, they differ on the sign of 1 (the uniaxial slope for the barrier on [1 0 0]), and their range is a median 14% of the largest size.", "series_in_r²SCAN": {"hydrostatic_pressure": {"volume_change_%": [-1.5, 0.0, 1.5], "pressure_GPa": [3.49, 0.0, -3.19], "lowest_form": {"mean_distance_from_Mg_to_its_5_nearest_O_Å": [1.974, 1.984, 1.994]}, "saddle": {"mean_distance_from_Mg_to_its_3_nearest_O_Å": [1.802, 1.81, 1.819]}, "barrier_eV": [2.321, 2.35, 2.395]}, "biaxial_strain_on_(0 0 1)": {"strain_%": [-2.0, -1.0, 0.0, 1.0, 2.0], "stress_GPa": [-10.48, -5.03, 0.0, 4.53, 8.4], "volume_change_per_unit_strain": 1.4, "lowest_form": {"mean_distance_from_Mg_to_its_5_nearest_O_Å": [1.966, 1.975, 1.984, 1.993, 2.003]}, "saddle": {"mean_distance_from_Mg_to_its_3_nearest_O_Å": [1.799, 1.803, 1.81, 1.821, 1.834]}, "barrier_eV": [2.232, 2.3, 2.35, 2.412, 2.491]}, "uniaxial_stress_along_[1 0 0]": {"strain_%": [-1.0, 0.0, 1.0], "stress_GPa": [-3.38, 0.0, 3.15], "volume_change_per_unit_strain": 0.52, "lowest_form": {"mean_distance_from_Mg_to_its_5_nearest_O_Å": [1.983, 1.984, 1.985]}, "saddle": {"mean_distance_from_Mg_to_its_3_nearest_O_Å": [1.807, 1.81, 1.815]}, "barrier_eV": [2.343, 2.35, 2.378]}}, "run_times": ["r²SCAN relaxation and search for lower states of the perfect supercell, in the DFT code (144 atoms): 171 s on 16 vCPUs (AMD EPYC).", "r²SCAN relaxation and search for lower states, in the DFT code (145 atoms): 246 s on 16 vCPUs (AMD EPYC).", "r²SCAN relaxations and searches for lower states under strain of the perfect supercell, in the DFT code, 3 runs (144 atoms): 252 to 462 s each on 16 vCPUs (AMD EPYC).", "r²SCAN relaxations and searches for lower states under strain, in the DFT code (145 atoms): 1,825 s on 16 vCPUs (AMD EPYC).", "r²SCAN saddle search and search for lower states, in the DFT code (145 atoms): 543 s on 16 vCPUs (AMD EPYC).", "r²SCAN saddle searches and searches for lower states under strain, in the DFT code (145 atoms): 1,728 s on 16 vCPUs (AMD EPYC).", "HSE06 relaxation and search for lower states of the perfect supercell, in the DFT code (144 atoms): 43 s on one H200.", "HSE06 relaxation and search for lower states, in the DFT code (145 atoms): 47 s on one H200.", "HSE06 saddle search and search for lower states, in the DFT code (145 atoms): 51 s on one H200.", "PBEsol relaxation and search for lower states of the perfect supercell, in the DFT code (144 atoms): 105 s on 8 vCPUs (AMD EPYC).", "PBEsol relaxation and search for lower states, in the DFT code (145 atoms): 167 s on 8 vCPUs (AMD EPYC).", "PBEsol saddle search and search for lower states, in the DFT code (145 atoms): 234 s on 8 vCPUs (AMD EPYC)."]}